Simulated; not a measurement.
{"material": "amorphous Ti₀.₆Sr₀.₄O₁.₆ on Si", "family": "amorphous insulators on silicon, germanium and other cubic channels", "design": {"channel": "Si", "host": "Ti", "guest": "Sr", "share": 0.4, "nitrogen": 0}, "what": "band alignment of amorphous Ti₀.₆Sr₀.₄O₁.₆ and Si(001), as the mean of 10 stacks", "method": "A stack is periodic, with two abrupt interfaces on Si(001), and has no native oxide, interlayer, hydrogen or fixed charge. The insulator has just enough extra anions to take the electrons of the faces' cut bonds. The insulator was melted and quenched between the faces by the learned potential PET-MAD, with every mass set to 25 u, under restraints that keep the channel whole, its back bonds free of anions, the anions apart and the film unpolarised. Then r²SCAN relaxed it for up to about eight steps at one k-point, with the channel's inner planes held, and lined up the two sides by the potentials at their atoms. The insulator's edges are medians over 6 cells of the glass alone, which PET-MAD quenched and r²SCAN relaxed. They are from PBE0 with 1/ε∞ of exact exchange, in one snapshot of PET-MAD's zero-point and 300 K vibrations. The channel's edges are HSE06's at r²SCAN's lattice, with the valence edge raised as spin–orbit coupling raises r²SCAN's. The code is our DFT code, but for the channel's lattice and spin–orbit shift and the glass's ε∞, which are VASP's. The optical permittivity is from r²SCAN in VASP.", "check_against_measurements": {"summary": "This method failed its check, against internal photoemission from one group on 12 channels and photoemission from seven groups on silicon. Between channels, a change in the insulator's conduction edge over the channel's valence edge was 0.68 eV off (root mean square), where 0.5 was allowed and predicting no change gives 0.70. A change of insulator was 0.69 eV off for electrons, against 0.64, and 0.87 for holes, against 0.92. Without silica, both were about twice as far off as predicting no change. Against internal photoemission, the conduction edges of insulators other than silica lay 0.5 eV too low on silicon, on average, and 0.5 eV too high on germanium. Barriers for holes were 0.7 eV too high on average, and Al₂O₃'s and HfO₂'s on silicon 0.9 to 2.3 eV too high. Nine of the alloy channels weren't compared, SiGe among them. The channel's gap, which the barrier for electrons subtracts, is unchecked, as are the density, the permittivity and the bonds.", "properties": {}}, "caveats": ["The potential feels no long-range field, and it sets where the ions near the interface end up, and so the interface's dipole. Melting eight pairs again in r²SCAN moved their mean barriers by up to 0.7 eV, and the standard errors leave that out.", "A stack has a gap if r²SCAN gives it over 0.3 eV at its one k-point. The others are averaged in, and the mean is unsound if they are the majority.", "By our own rule, a cell is partly crystallised if its cations' strongest Bragg peak is over half a perfect crystal's. Glassy ones have 0.15 to 0.4 of it, and some lie between.", "The hybrid's gaps of these glasses can miss those of real films by about 2 eV either way. Silica's is 9.9 eV against a measured 8.9 (Afanas'ev and Stesmans, 2000)."], "against_photoemission": "This very pair wasn't compared. In the check's TiO₂ on Si, the barrier for holes is 1.13 eV above one group's measured value. This design may miss by another amount.", "percent_of_stacks_with_a_gap": 90.0, "channel_gap_ev": 1.117, "values": {"electron_barrier_ev": 0.91, "hole_barrier_ev": 3.591, "insulator_gap_ev": 5.617, "density_g_cm3": 3.803, "optical_permittivity": 3.716}, "standard_errors_of_sampling": {"electron_barrier_ev": 0.109, "hole_barrier_ev": 0.099, "insulator_gap_ev": 0.134, "density_g_cm3": 0.035, "optical_permittivity": 0.042}, "standard_deviation_between_stacks_ev": 0.234, "with_the_glass_edges_from": {"r2scan": {"electron_barrier_ev": -0.001, "hole_barrier_ev": 2.581}, "hse06": {"electron_barrier_ev": 0.529, "hole_barrier_ev": 3.26}, "dielectric_dependent_pbe0_at_rest": {"electron_barrier_ev": 0.955, "hole_barrier_ev": 3.742}}, "partly_crystallised_but_counted_with_the_rest": {"stacks": "0 of 10", "cells_of_the_glass": "0 of 6"}, "definitions": "The barrier for holes is the channel's valence edge less the insulator's, and that for electrons is the insulator's conduction edge less the channel's. By our own rule, the glass's valence edge passes over one filled level for every 20 anions, which in oxides usually puts it 0.2 to 0.7 eV under the highest, and with nitrogen can put it further. Its conduction edge passes over up to as many empty levels that are spread over fewer than ten atoms.", "run_times": ["r²SCAN and HSE06 on the channel's crystal in our DFT code (8 atoms): 26 s on 16 vCPUs (Intel Xeon).", "melt, quench and vibrations of the glass with PET-MAD, 6 runs (104 atoms): 2,027 to 2,237 s each on 4 vCPUs (AMD EPYC).", "r²SCAN relaxation of the glass in our DFT code, 6 runs (104 atoms): 113 to 345 s each on 16 vCPUs (AMD EPYC).", "levels of the glass in our DFT code, once with HSE06 and twice with dielectric-dependent PBE0, 6 runs (104 atoms): 245 to 674 s each on 16 vCPUs (AMD EPYC, Intel Xeon).", "melt and quench of the insulator on the channel with PET-MAD, 10 runs (221 atoms): 773 to 1,249 s each on 16 vCPUs (AMD EPYC, Intel Xeon).", "r²SCAN relaxation of the stack in our DFT code, 10 runs (221 atoms): 210 to 404 s each on 16 vCPUs (AMD EPYC, Intel Xeon)."]}